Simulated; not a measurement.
{"title": "AsH₂C(CH₃)₃(g) → AsHC(CH₃)₃* + H*, at neighbouring atoms of two dimers in one row (bare Ge and bare Sn) on Ge(001)-2×1", "sort": "dissociative adsorption", "process": "epitaxy on Ge from the vapour, or its doping, pretreatment or contamination", "equation": "AsH₂C(CH₃)₃(g) → AsHC(CH₃)₃* + H*", "surface": "Ge(001)-2×1: rows of dimers, eight to a cell. It is clean. The site is neighbouring atoms of two dimers in one row (Ge and Sn), which are bare. In the equation, * marks a group on the surface.", "molecules": ["tert-butylarsine"], "series": [{"series": "dissociative adsorption, as the site's atoms change (reaction: AsH₂C(CH₃)₃(g) → AsHC(CH₃)₃* + H*; crystal: Ge; face: (001)-2×1; cover of the other sites: none; site: neighbouring atoms of two dimers in one row)", "what_changes": "the site's atoms", "here": "at neighbouring atoms of two dimers in one row (bare Ge and bare Sn)"}, {"series": "dissociative adsorption, as the reaction changes (crystal: Ge; face: (001)-2×1; cover of the other sites: none; at neighbouring atoms of two dimers in one row (bare Ge and bare Sn))", "what_changes": "the reaction", "here": "AsH₂C(CH₃)₃(g) → AsHC(CH₃)₃* + H*"}, {"series": "dissociative adsorption, as the site changes (reaction: AsH₂C(CH₃)₃(g) → AsHC(CH₃)₃* + H*; crystal: Ge; face: (001)-2×1; cover of the other sites: none; site's atoms: Ge and Sn)", "what_changes": "the site", "here": "at neighbouring atoms of two dimers in one row (bare Ge and bare Sn)"}], "method": {"slab": "The slab has 7 atomic layers, and was built at the bulk's r²SCAN+rVV10 lattice constants. Its lowest two layers are held, as is the underside's ending of H. The top's reconstruction and cover were chosen, and weren't tested against others. For this record DFT relaxed all but the 64 held atoms of the slab's 144 (SnGe₁₁₁H₃₂), in a periodic cell of 16.00 by 16.00 Å at 90° (2.56 nm²) that is 27.5 Å high.", "dft": "Plane-wave PAW DFT in our DFT code, with a cutoff of 510 eV (around which the plane waves fade out), the single k-point (0.25, 0.25), Gaussian smearing of 0.02 eV and a dipole correction. Each gas is one molecule in a box, at the same cutoff. Structures were converged on r²SCAN+rVV10's own forces, to 0.03 eV/Å unless a doubt says otherwise, by our optimiser, in which a learned potential only chooses the next point. Each energy is then a single point with a search for lower electronic states, magnetic ones included. The values in HSE06-D3(BJ), rev-vdW-DF2 and RPBE are such single points on r²SCAN+rVV10's structures, and not those methods' own minima or saddles. RPBE has no dispersion term, so can put a state that dispersion binds, as it does a large adsorbed molecule, far too high.", "search": "Paths were searched with the potential PET-MAD (PET-MAD-S 1.6, learned from r²SCAN without spin), with D3(BJ) added. From 2 choices of reacting atoms it relaxed 132 poses with the bonds half made, tried to climb from 19 of them to saddles, and drove the bonds from 10 other starts, and found 27 paths, repeats included. The choices were of these sorts: AsHC(CH₃)₃ goes to the Ge atom and H to the Sn atom; AsHC(CH₃)₃ goes to the Sn atom and H to the Ge atom. 4 of the lowest paths were then tried in DFT. The record gives one that runs downhill from the gas if there is one, and otherwise the lowest, preferring those without side reactions. Each saddle has a negative curvature in DFT, and was followed down on both sides. A lower path, or another reaction altogether, may exist. Any barrier between the gas and the path's start wasn't searched for in DFT.", "zero_point_terms": "They are harmonic, from the vibrations of 11 atoms at and around the reacting bonds, with all the others held. Each is for r²SCAN+rVV10's own states, and needn't suit a method whose value is between others. None is given for a value whose free molecule isn't wholly among those atoms.", "warnings": "The optimiser's points go through the program's interface for dynamics, which can warn of a trajectory's energy whenever the search jumps to an unrelated structure. A real change of electronic state at a given structure shows against its single point, and is then listed as a doubt."}, "known_errors": ["This sort of step missed our check against measurements. Against 3 measured activation energies of hydrides' and HCl's sticking on Si(001) and Ge(001), with zero-point terms added and the lowest of our mechanisms for each, r²SCAN+rVV10 was off by 0.33 eV on average (98% of their mean size), and too low in each. On the same structures the error was 0.26 eV (77%) in HSE06-D3(BJ), 0.21 eV (62%) in rev-vdW-DF2, 0.19 eV (57%) in RPBE. An apparent activation energy of sticking is only a rough measure of the saddle's energy from the gas.", "In 94 random steps of this kind, a second search with two to four times the tries found a path more than 0.1 eV lower, or one with no barrier, in 6, where barriers averaged 1.0 eV. Six slower ones hadn't ended, and neither search can find a mechanism that wasn't among its routes.", "On our structures, mostly of non-metals, VASP's single points repeated 133 of r²SCAN+rVV10's barriers to 0.008 eV on average (1% of their mean size), and 159 reaction energies to 0.012 eV (1%). A finer k-mesh moved such values by under 0.01 eV on average (under 1%), and by 0.17 eV at most.", "Energies are electronic ones, extrapolated to no smearing, with no zero-point, thermal or entropy terms and no spin–orbit coupling. They hold for this slab and coverage, and the slab's size wasn't varied for this case."], "reacting_bonds": {"site_and_mechanism": "AsHC(CH₃)₃ goes to the Ge atom and H to the Sn atom", "bonds_to_form": ["As145–Ge11", "H159–Sn15"], "bonds_to_break": ["As145–H159"]}, "outcome": "One saddle was found on the path.", "values": [{"quantity": "barrier", "definition": "The energy of the saddle less that of the path's start.", "eV": {"r²SCAN+rVV10": 0.73, "HSE06-D3(BJ)": 0.9, "rev-vdW-DF2": 0.72, "RPBE": 0.71}, "agreement": "The slab's 3 methods with dispersion span 0.18 eV, or 25% of r²SCAN+rVV10's value.", "zero_point_term_to_add_eV": {"r²SCAN+rVV10": -0.11}}, {"quantity": "saddle's energy from the gas", "definition": "The energy of the saddle less that of the reactants apart. It's negative where the saddle lies below the gas's level.", "eV": {"r²SCAN+rVV10": -0.52, "HSE06-D3(BJ)": -0.57, "rev-vdW-DF2": -0.27, "RPBE": 0.49}, "agreement": "The slab's 3 methods with dispersion agree on the sign, and span 0.30 eV, or 58% of r²SCAN+rVV10's value. RPBE, without dispersion, has the opposite sign to r²SCAN+rVV10."}, {"quantity": "reverse barrier", "definition": "The energy of the saddle less that of the path's end.", "eV": {"r²SCAN+rVV10": 0.72, "HSE06-D3(BJ)": 0.81, "rev-vdW-DF2": 0.64, "RPBE": 0.58}, "agreement": "The slab's 3 methods with dispersion span 0.17 eV, or 24% of r²SCAN+rVV10's value.", "zero_point_term_to_add_eV": {"r²SCAN+rVV10": -0.06}}, {"quantity": "adsorption energy", "definition": "The energy of the path's start less that of the reactants apart. It's negative where the gas binds. In that state Ge11–As145 formed already, though none of the step's bonds has parted. Only places near the reacting sites were searched.", "eV": {"r²SCAN+rVV10": -1.26, "HSE06-D3(BJ)": -1.47, "rev-vdW-DF2": -1.0, "RPBE": -0.22}, "agreement": "The slab's 3 methods with dispersion agree on the sign, and span 0.47 eV, or 37% of r²SCAN+rVV10's value. RPBE, without dispersion, has the same sign as r²SCAN+rVV10."}, {"quantity": "reaction energy", "definition": "The energy of the path's end less that of the reactants apart. It's negative where the step releases energy. The product is the minimum in which this path ends, and may not be the lowest.", "eV": {"r²SCAN+rVV10": -1.24, "HSE06-D3(BJ)": -1.38, "rev-vdW-DF2": -0.92, "RPBE": -0.09}, "agreement": "The slab's 3 methods with dispersion agree on the sign, and span 0.46 eV, or 37% of r²SCAN+rVV10's value. RPBE, without dispersion, has the same sign as r²SCAN+rVV10."}, {"quantity": "reaction energy to the lowest product found", "definition": "The same equation's energy, to the lowest product of a separate search over sites and conformers, which a learned potential proposed and DFT relaxed. No path to that product was calculated. This case's series take this value. Its route or site, before it relaxed: AsHC(CH₃)₃ goes to the Sn atom and H to the Ge atom. In it Ge11 is bonded to H159, Ge27, Ge23 and Ge12; Sn15 is bonded to Ge27, Ge31, As145 and Ge16; As145 is bonded to H160, C146 and Sn15; H159 is bonded to Ge11.", "eV": {"r²SCAN+rVV10": -1.48, "HSE06-D3(BJ)": -1.57, "rev-vdW-DF2": -1.13, "RPBE": -0.39}, "agreement": "The slab's 3 methods with dispersion agree on the sign, and span 0.44 eV, or 30% of r²SCAN+rVV10's value. RPBE, without dispersion, has the same sign as r²SCAN+rVV10."}], "rate_constants": {"about": "log₁₀ of rates in s⁻¹ over one saddle at one site, by harmonic transition-state theory. Each takes its method's energies, and r²SCAN+rVV10's quantum vibrations of the atoms that the zero-point terms cover, with those under 50 cm⁻¹ raised to that. The spread is that of the methods with dispersion. It isn't the whole error, since tunnelling, other paths, anharmonic motion and the other atoms' entropy are left out. None is given where a barrier is too low for the theory, or from a molecule that the method binds by under 3kT. They haven't been checked against measurements, and aren't rates of growth or etching.", "tables": [{"of": "From the path's start over the saddle. The molecule can desorb instead, so this doesn't rank gases by how readily they react.", "rates": [{"celsius": 300, "log10_per_second": {"r²SCAN+rVV10": 6.9, "HSE06-D3(BJ)": 5.4, "rev-vdW-DF2": 7.0, "RPBE": 7.1}, "spread_in_decades": 1.6}, {"celsius": 400, "log10_per_second": {"r²SCAN+rVV10": 7.7, "HSE06-D3(BJ)": 6.5, "rev-vdW-DF2": 7.8, "RPBE": 7.9}, "spread_in_decades": 1.3}, {"celsius": 500, "log10_per_second": {"r²SCAN+rVV10": 8.4, "HSE06-D3(BJ)": 7.3, "rev-vdW-DF2": 8.4, "RPBE": 8.5}, "spread_in_decades": 1.1}]}, {"of": "Backwards from the path's end over the saddle.", "rates": [{"celsius": 300, "log10_per_second": {"r²SCAN+rVV10": 6.8, "HSE06-D3(BJ)": 6.0, "rev-vdW-DF2": 7.5, "RPBE": 8.0}, "spread_in_decades": 1.5}, {"celsius": 400, "log10_per_second": {"r²SCAN+rVV10": 7.7, "HSE06-D3(BJ)": 7.0, "rev-vdW-DF2": 8.3, "RPBE": 8.7}, "spread_in_decades": 1.3}, {"celsius": 500, "log10_per_second": {"r²SCAN+rVV10": 8.3, "HSE06-D3(BJ)": 7.8, "rev-vdW-DF2": 8.8, "RPBE": 9.3}, "spread_in_decades": 1.0}]}]}, "states": {"about": "All of these are r²SCAN+rVV10's, unless a key names another method. An atom's number is its place in the cell, and a bonded neighbour is any atom within about 1.3 times the sum of the covalent radii, which at a saddle can be a mere contact. Energies count from the surface before the step, with any arriving gas far away. An imaginary wavenumber is from DFT's curvature along a direction that the optimiser's model gave, so its size is a lower limit. Stiff vibrations are the harmonic ones above 1300 cm⁻¹, of the atoms around the reacting bonds alone. Bader's charges are left out where their basins were doubtful, and on a slab with covalent bonds between like atoms, where their signs can mislead. Löwdin's are on another scale, and are too positive by the electrons that their orbitals miss, as their mean shows. A slab's gap and edges are those of the whole thin slab at its k-points, surface states and underside included, so they aren't the material's own. Those points omit Γ, so they can overstate even the slab's gap, and serve only to compare states. Where a molecule has no bound empty level, its LUMO is a state of its box. The dipole is the whole cell's, and is positive where its positive end is on top.", "in_order": [{"state": "the surface before the step", "is": "a minimum", "bonded_neighbours_Å": {"Ge11": "Ge23 2.43, Ge27 2.43, Ge12 2.53", "Sn15": "Ge31 2.72, Ge27 2.72, Ge16 2.75"}, "loewdin_charges_e": {"Ge11": 0.2, "Sn15": 0.09, "mean of all atoms": 0.03}, "gap_eV": {"r²SCAN+rVV10": 0.73, "HSE06-D3(BJ)": 1.08}, "band_edges_from_the_vacuum_eV": {"r²SCAN+rVV10": {"highest_filled": -5.12, "lowest_empty": -4.38}, "HSE06-D3(BJ)": {"highest_filled": -5.21, "lowest_empty": -4.13}}, "dipole_e_Å": -0.07}, {"state": "the arriving gas", "is": "a molecule of AsC₄H₁₁", "lengths_Å": {"As145–H159": 1.52}, "stiff_vibrations_per_cm": [2159, 2173], "bonded_neighbours_Å": {"As145": "H160 1.52, H159 1.52, C146 2.01", "H159": "As145 1.52"}, "loewdin_charges_e": {"As145": 0.2, "H159": 0.0, "mean of all atoms": 0.03}, "homo_lumo_gap_eV": {"r²SCAN+rVV10": 5.76, "HSE06-D3(BJ)": 5.99}}, {"state": "the path's start", "is": "a minimum", "energy_eV": -1.26, "lengths_Å": {"As145–Ge11": 2.51, "H159–Sn15": 4.19, "As145–H159": 1.51}, "stiff_vibrations_per_cm": [2179, 2228], "bonded_neighbours_Å": {"Ge11": "Ge23 2.46, Ge27 2.47, Ge12 2.60, As145 2.51", "Sn15": "Ge31 2.70, Ge27 2.72, Ge16 2.73", "As145": "H160 1.51, H159 1.51, C146 1.99, Ge11 2.51", "H159": "As145 1.51"}, "loewdin_charges_e": {"Ge11": 0.04, "Sn15": 0.01, "As145": 0.51, "H159": 0.03, "mean of all atoms": 0.03}, "gap_eV": {"r²SCAN+rVV10": 0.72, "HSE06-D3(BJ)": 1.07}, "dipole_e_Å": 0.64}, {"state": "the saddle", "is": "a saddle", "energy_eV": -0.52, "lengths_Å": {"As145–Ge11": 2.47, "H159–Sn15": 1.98, "As145–H159": 1.87}, "angles_deg": {"H159–As145–Ge11": 99, "As145–H159–Sn15": 140}, "imaginary_wavenumber_per_cm": 492, "stiff_vibrations_per_cm": [2184], "bonded_neighbours_Å": {"Ge11": "Ge27 2.46, Ge23 2.48, Ge12 2.57, As145 2.47", "Sn15": "H159 1.98, Ge27 2.66, Ge31 2.67, Ge16 2.70", "As145": "H160 1.51, H159 1.87, C146 2.04, Ge11 2.47", "H159": "As145 1.87, Sn15 1.98"}, "loewdin_charges_e": {"Ge11": 0.01, "Sn15": 0.14, "As145": 0.28, "H159": 0.0, "mean of all atoms": 0.03}, "gap_eV": {"r²SCAN+rVV10": 0.72, "HSE06-D3(BJ)": 1.07}, "dipole_e_Å": 0.43}, {"state": "the path's end", "is": "a minimum", "energy_eV": -1.24, "lengths_Å": {"As145–Ge11": 2.46, "H159–Sn15": 1.72, "As145–H159": 3.71}, "stiff_vibrations_per_cm": [1862, 2132], "bonded_neighbours_Å": {"Ge11": "Ge27 2.44, Ge23 2.46, Ge12 2.61, As145 2.46", "Sn15": "H159 1.72, Ge31 2.61, Ge27 2.62, Ge16 2.68", "As145": "H160 1.53, C146 2.01, Ge11 2.46", "H159": "Sn15 1.72"}, "loewdin_charges_e": {"Ge11": 0.03, "Sn15": 0.34, "As145": 0.15, "H159": -0.07, "mean of all atoms": 0.03}, "gap_eV": {"r²SCAN+rVV10": 0.72, "HSE06-D3(BJ)": 1.07}, "dipole_e_Å": 0.12}]}, "structures": {"about": "Positions in Å of the reacting groups and the atoms that hold them, with the vacuum along +z. The slab is periodic in its plane, so two bonded atoms may be printed a cell apart. The minima and saddles are r²SCAN+rVV10's.", "the path's start": "Ge11 8.84 7.97 15.12; Ge12 11.35 8.00 15.80; Sn15 8.55 12.02 15.95; Ge16 11.09 12.00 14.96; Ge23 8.10 5.87 14.09; Ge27 8.09 10.08 14.10; Ge31 8.07 13.94 14.11; As145 7.45 8.22 17.20; C146 6.97 6.89 18.60; C147 6.25 7.64 19.71; H148 5.96 6.92 20.48; H149 6.89 8.39 20.18; H150 5.34 8.12 19.35; C151 6.05 5.86 17.95; H152 5.13 6.31 17.59; H153 6.54 5.34 17.12; H154 5.79 5.10 18.70; C155 8.27 6.26 19.09; H156 8.79 5.73 18.29; H157 8.95 7.01 19.51; H158 8.04 5.53 19.88; H159 6.08 8.75 16.81; H160 7.92 9.39 18.02", "the saddle": "Ge11 8.86 8.04 15.29; Ge12 11.39 8.01 15.76; Sn15 8.59 11.96 15.72; Ge16 11.18 11.98 14.95; Ge23 8.10 5.95 14.20; Ge27 8.12 9.99 13.99; Ge31 8.02 14.02 14.11; As145 8.03 8.85 17.47; C146 7.31 7.39 18.70; C147 6.78 8.08 19.95; H148 6.41 7.33 20.65; H149 7.57 8.65 20.46; H150 5.96 8.76 19.72; C151 6.20 6.66 17.96; H152 5.38 7.33 17.69; H153 6.57 6.18 17.05; H154 5.79 5.88 18.61; C155 8.47 6.46 19.02; H156 8.88 6.00 18.12; H157 9.27 6.98 19.55; H158 8.10 5.65 19.67; H159 7.95 10.68 17.08; H160 9.37 9.03 18.15", "the path's end": "Ge11 8.73 7.95 15.41; Ge12 11.31 7.99 15.83; Sn15 8.67 11.98 15.46; Ge16 11.30 11.99 14.94; Ge23 8.10 5.93 14.16; Ge27 8.07 9.86 14.04; Ge31 8.03 14.09 14.04; As145 7.18 8.54 17.23; C146 7.19 7.00 18.53; C147 6.65 7.56 19.84; H148 6.55 6.75 20.57; H149 7.32 8.32 20.26; H150 5.66 8.02 19.71; C151 6.23 5.95 17.97; H152 5.22 6.36 17.87; H153 6.55 5.59 16.99; H154 6.19 5.09 18.65; C155 8.58 6.43 18.73; H156 9.01 6.04 17.80; H157 9.27 7.18 19.13; H158 8.54 5.60 19.45; H159 8.29 12.07 17.13; H160 8.24 9.35 17.96"}, "run_times": ["relaxations with the learned potential PET-MAD and D3(BJ) (144 atoms): 47 s on 8 vCPUs (AMD EPYC).", "r²SCAN+rVV10 relaxation in our DFT code, with the learned potential PET-MAD choosing the steps, 15 runs (144 to 162 atoms): 130 to 1,385 s each on 16 vCPUs (AMD EPYC, Intel Xeon).", "r²SCAN+rVV10 single point in our DFT code, with a search for lower electronic states, 14 runs (144 to 160 atoms): 282 to 1,470 s each on 16 vCPUs (AMD EPYC, AMD EPYC 9755, Intel Xeon).", "search for the step's paths with the learned potential PET-MAD and D3(BJ) (160 atoms): 4,254 s on 16 vCPUs (Intel Xeon).", "r²SCAN+rVV10 relaxation of a molecule in our DFT code, with the learned potential PET-MAD choosing the steps (16 atoms): 36 s on 8 vCPUs (AMD EPYC).", "r²SCAN+rVV10 single point of a molecule in our DFT code, with a search for lower electronic states (16 atoms): 24 s on 8 vCPUs (AMD EPYC).", "r²SCAN+rVV10 search for saddles and their ends in our DFT code, with the learned potential PET-MAD choosing the steps (160 atoms): 5,324 s on 16 vCPUs (Intel Xeon).", "search for the lowest product with the learned potential PET-MAD and D3(BJ) (160 atoms): 682 s on 16 vCPUs (AMD EPYC).", "rev-vdW-DF2 single point in our DFT code, with a search for lower electronic states, 2 runs (144 to 160 atoms): 280 to 284 s each on 16 vCPUs (AMD EPYC, Intel Xeon).", "RPBE single point in our DFT code, with a search for lower electronic states, 2 runs (144 to 160 atoms): 247 to 577 s each on 16 vCPUs (AMD EPYC, Intel Xeon).", "HSE06-D3(BJ) single point in our DFT code, with a search for lower electronic states (160 atoms): 46 s on one H100.", "rev-vdW-DF2 single point of a molecule in our DFT code, with a search for lower electronic states (16 atoms): 18 s on 8 vCPUs (AMD EPYC).", "RPBE single point of a molecule in our DFT code, with a search for lower electronic states (16 atoms): 15 s on 8 vCPUs (AMD EPYC).", "HSE06-D3(BJ) single point of a molecule in our DFT code, with a search for lower electronic states (16 atoms): 27 s on 8 vCPUs (AMD EPYC).", "HSE06-D3(BJ) single point in our DFT code, with a search for lower electronic states (144 atoms): 33 s on one H200.", "rev-vdW-DF2 single points on 3 structures in our DFT code, with a search for lower electronic states (160 atoms): 705 s on 16 vCPUs (AMD EPYC).", "RPBE single points on 3 structures in our DFT code, with a search for lower electronic states (160 atoms): 701 s on 16 vCPUs (AMD EPYC).", "HSE06-D3(BJ) single points on 3 structures in our DFT code, with a search for lower electronic states (160 atoms): 135 s on one H100.", "r²SCAN+rVV10 force constants by finite differences in our DFT code, 4 runs (144 to 160 atoms): 1,363 to 2,842 s each on 16 vCPUs (AMD EPYC, Intel Xeon).", "r²SCAN+rVV10 force constants by finite differences in our DFT code (16 atoms): 74 s on 8 vCPUs (AMD EPYC)."]}